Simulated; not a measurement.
{"step": "H2* → 2 H*", "covered_by": "I*, 7 in the cell, or 6.0 a nm²", "face": "Al₃Sc(111)", "about": "Part of a network of reactions for the thermal atomic layer deposition of Al3Sc on itself. The slab was cut from the crystal at rev-vdW-DF2's lattice (a = 4.094 Å), and is 7.3 Å thick, with its lowest 50% of atoms held and Al and Sc outermost. In rev-vdW-DF2 it had the lowest surface energy of 9 endings of 5 low-index faces that aren't polar, each in its smallest cell, at chemical potentials midway between those of the film's equilibria with its two neighbouring solids. In rev-vdW-DF2's tests of this slab with Cl, CO and an adatom, a finer k-mesh than the energies' moved an energy of adsorption by up to 0.03 eV (2.3%), a wider cell (where the site was the same) by 0.04 eV (2.8%), and more held layers by 0.11 eV (7.6%), where the percentages are of those energies' mean size.", "method": "Plane-wave PAW DFT in our DFT code. rev-vdW-DF2 made the structures and vibrations, from starts that learned potentials proposed, and r²SCAN+rVV10, optB88-vdW and RPBE are single points on those structures. optB88-vdW is close kin to rev-vdW-DF2, so their agreement shows little. RPBE has no dispersion, so it binds large fragments too weakly, to the slab and to each other. A star marks what is adsorbed. Energies are electronic, with no zero-point energy unless they say so. PET-MAD ran with D3 dispersion. The slab is Al48Sc16, with its lowest 32 atoms held, in a cell of 1.16 nm² by 22.5 Å, with a dipole correction. Its k-mesh is 2×2 shifted for structures and 3×3 shifted for energies, which are extrapolated from a Gaussian smearing of 0.2 eV. Each energy had a search for lower electronic states. rev-vdW-DF2's also tested for a magnet, and the other methods have spin only where it found one. In a bond or a structure the slab's atoms are marked (s) and the layer's (l), and z is from the slab's highest atom under the layer alone. Atoms count as bonded within 1.22 times the sum of their covalent radii plus 0.1 Å, and hollows of different stacking aren't told apart. Wavenumbers are with the slab held still, so by the reduced mass the stretch of a bond to one of its atoms is too low, by up to about half where that atom is much the lighter. The layer is held still too, so the stretch of a heavy atom's bond to one of its light atoms can be several times too low. The layer's copies are spectators, and whatever the equation names is added to them. Every structure has that same count, which stay whole on the slab but are arranged anew, and its energy is taken against the layer alone, as its own search arranged it, which needn't be the lowest way. What is added can squeeze the spectators into the rest of a small cell, which can cost more than on a wide face at this coverage. Only a metal atom that is added, bare or in a complex, may bond to spectators, and not if one of its ligands is their like. Any other bond to one counts as another species, and so as another step. Whether such a layer would form, or last at a process's temperature, isn't tested here. Each reactant and product is at its lowest found, in a cell of its own with the whole layer. But H2* was sought by landing the free molecule, so a lower form may lie behind a barrier. A path may pass through such a form, and the values still count from the given one.", "the_layer_alone_in_rev-vdW-DF2": {"copies_by_their_bonds": {"I to 2 Al and 1 Sc": 5, "I to 1 Al and 1 Sc": 1, "I to 1 Sc": 1}}, "search": "The learned potential PET-MAD began 18 scans and 40 guesses with the bonds half made, tried tops in 128 further arrangements of the spectators, and refined the lowest. DFT tried 3 of its lowest paths, and a lower one may exist. Moves between sites, of the spectators too, are taken to be faster than the step.", "known_errors": ["Against 15 barriers of small molecules on Ru, Rh, Ir and NiAl, derived from measurements (three are those of functionals that match molecular beams, one of them RPBE), the mean absolute error was 0.41 eV (46% of the mean size) in rev-vdW-DF2, 0.50 (55%) in r²SCAN+rVV10, 0.35 (39%) in optB88-vdW and 0.16 (18%) in RPBE. On average rev-vdW-DF2 put the 7 from the gas 0.56 eV (77%) too low, the 5 splittings on the surface 0.29 eV (31%) too low and the 3 recombinations 0.28 eV (22%) too high. In rev-vdW-DF2, 29 differences between them of over 0.2 eV (0.87 on average) were 58% off, and 86% had the right sign. So rev-vdW-DF2 missed our pass mark (0.2 eV and 25%, with differences under 50% off and 85% right in sign). RPBE met it. Trends between faces are barely tested. No measured case had a halogen, a precursor or a large ligand, or was on Mo or a silicide.", "That check is of clean faces. Among spectators only two values were checked, water's binding among O on Ru and CO's barrier to burning among O on Rh (with 0.44 of a layer, against the measured 0.5), and the mean absolute error was 0.18 eV (20% of the mean size) in rev-vdW-DF2, 0.33 (37%) in r²SCAN+rVV10, 0.18 (21%) in optB88-vdW and 0.27 (30%) in RPBE. These are too few for a pass.", "A lower arrangement may exist. A fragment that is no step's reactant has seldom had such a start.", "Of 161 random states and tops on covered faces, a search twice as long from another seed found one lower by over 0.1 eV for 29 (18%), by 1.12 eV at most, and only a higher one for 25. It found one for 1 of the 2 that had none.", "In 14 random cases with no spin in the narrower cells, VASP's r²SCAN+rVV10 gave the saddles' heights over their two ends within 0.008 eV of this program's on average (1.0% of their mean size), and 0.04 eV at worst."], "outcome": "The top is a saddle that was converged on DFT's forces, with a negative curvature along its mode. DFT relaxations from its two sides gave the structures before and after it. Those could stop at 0.05 eV/Å, so either may be a shelf and no true minimum.", "top_above_the_reactants_eV": {"covered": {"rev-vdW-DF2": 0.43, "r²SCAN+rVV10": 0.33, "optB88-vdW": 0.53, "RPBE": 0.7, "range": "0.37 eV, 74% of their mean size (0.20 eV without RPBE)"}, "clean": {"rev-vdW-DF2": 0.46, "r²SCAN+rVV10": 0.43, "optB88-vdW": 0.5, "RPBE": 0.52}}, "top_above_the_free_molecule_eV": {"covered": {"rev-vdW-DF2": 0.38, "r²SCAN+rVV10": 0.29, "optB88-vdW": 0.47, "RPBE": 0.71, "range": "0.42 eV, 91% of their mean size (0.18 eV without RPBE)", "signs": "agree"}, "clean": {"rev-vdW-DF2": 0.19, "r²SCAN+rVV10": 0.13, "optB88-vdW": 0.23, "RPBE": 0.43}}, "top_above_the_products_eV": {"covered": {"rev-vdW-DF2": 0.99, "r²SCAN+rVV10": 1.05, "optB88-vdW": 1.08, "RPBE": 0.96, "range": "0.12 eV, 12% of their mean size (0.09 eV without RPBE)"}, "clean": {"rev-vdW-DF2": 1.05, "r²SCAN+rVV10": 1.14, "optB88-vdW": 1.1, "RPBE": 1.03}}, "reaction_energy_eV": {"covered": {"rev-vdW-DF2": -0.56, "r²SCAN+rVV10": -0.72, "optB88-vdW": -0.54, "RPBE": -0.26, "range": "0.46 eV, 88% of their mean size (0.18 eV without RPBE)", "signs": "agree"}, "clean": {"rev-vdW-DF2": -0.59, "r²SCAN+rVV10": -0.71, "optB88-vdW": -0.6, "RPBE": -0.52}}, "rise_of_the_top_from_the_clean_face_eV": {"rev-vdW-DF2": 0.19, "r²SCAN+rVV10": 0.16, "optB88-vdW": 0.23, "RPBE": 0.27, "range": "0.11 eV, 52% of their mean size (0.07 eV without RPBE)", "signs": "agree"}, "entrance": {"about": "A rough estimate of what it costs to get through the layer. PET-MAD pressed the molecule through the layer onto the slab and lifted it off in several ways, and DFT relaxed only the highest point of the lowest one or two, with the height of its centre held and springs that keep its bonds from stretching far, which can raise it. A point whose layer then moved by over 0.8 Å is passed over, so the easiest way in may be lower. It lay 2.7 Å from the slab. That is no saddle, it includes any rearranging of the layer, and the factor has no entropy.", "above_the_free_molecule_eV": {"rev-vdW-DF2": 0.29, "r²SCAN+rVV10": 0.25, "optB88-vdW": 0.33, "RPBE": 0.55, "range": "0.30 eV, 85% of their mean size (0.08 eV without RPBE)", "signs": "agree"}, "°C": [200, 300, 400], "log10_Boltzmann_factor": {"rev-vdW-DF2": [-3.1, -2.6, -2.2], "r²SCAN+rVV10": [-2.7, -2.2, -1.9], "optB88-vdW": [-3.5, -2.9, -2.5], "RPBE": [-5.9, -4.9, -4.1], "range": [3.2, 2.7, 2.2], "range_without_RPBE": [0.8, 0.7, 0.6]}}, "rates": {"about": "By transition-state theory, at kT/h over the highest in free energy of the top and the two sides, with no tunnelling, diffusion or count of equivalent paths. Where two fragments meet, a constant is per site, and is to be multiplied by both coverages. The adsorbate's atoms vibrate harmonically on a rigid slab, with imaginary modes and those under 50 cm⁻¹ raised to that, which understates the entropy of what is loosely bound. They leave out the layer's own vibrations and the entropy of its arrangements.", "°C": [200, 300, 400], "forward": {"rev-vdW-DF2_zero_point_change_to_the_top_eV": -0.01, "rev-vdW-DF2_prefactor_over_the_top_at_300_°C_per_s": "1.4e+10", "log10_rate_constant_per_s": {"rev-vdW-DF2": [5.8, 6.4, 6.9], "r²SCAN+rVV10": [6.8, 7.3, 7.6], "optB88-vdW": [4.7, 5.5, 6.1], "RPBE": [2.9, 4.1, 4.8], "range": [3.9, 3.2, 2.8], "range_without_RPBE": [2.1, 1.8, 1.5]}}, "backward": {"rev-vdW-DF2_zero_point_change_to_the_top_eV": -0.06, "rev-vdW-DF2_prefactor_over_the_top_at_300_°C_per_s": "1.5e+13", "log10_rate_constant_per_s": {"rev-vdW-DF2": [3.2, 5.0, 6.3], "r²SCAN+rVV10": [2.5, 4.5, 5.8], "optB88-vdW": [2.3, 4.3, 5.6], "RPBE": [3.6, 5.3, 6.5], "range": [1.3, 1.0, 0.9], "range_without_RPBE": [0.9, 0.7, 0.7]}}, "from_the_gas": {"about": "Of an ideal gas that is trapped at every collision, and then either leaves or takes this step, on 15 sites a nm². It assumes a free way to where the path begins, which may be a ready hole in the layer, so the real chance may be orders of magnitude lower, as by the entrance's factor.", "collisions_per_site_and_s_at_10_Pa": [57000.0, 52000.0, 48000.0], "log10_chance_per_collision_if_the_way_in_is_free": {"rev-vdW-DF2": [-5.8, -5.1, -4.6], "r²SCAN+rVV10": [-4.9, -4.3, -4.0], "optB88-vdW": [-6.7, -5.9, -5.3], "RPBE": [-9.3, -8.0, -7.0], "range": [4.4, 3.7, 3.0], "range_without_RPBE": [1.8, 1.6, 1.3]}}}, "in_rev-vdW-DF2": {"apart": {"H2*": "it lies clear of the slab", "H*": "H to 2 Al and 1 Sc"}, "along_the_path": {"before": {"eV_against_the_top_on_the_structures_mesh": -0.11, "parting_H1–H2_Å": 0.8, "bonded": "H to 1 Sc (×2)"}, "top": {"eV_against_the_top_on_the_structures_mesh": 0.0, "parting_H1–H2_Å": 1.01, "bonded": "H to 1 Al and 1 Sc; H to 1 Sc"}, "after": {"eV_against_the_top_on_the_structures_mesh": -0.68, "parting_H1–H2_Å": 2.26, "bonded": "H to 1 Al and 1 Sc; H to 2 Al and 1 Sc"}}, "at_the_top": {"bonds_to_the_slab_Å": {"H1–Sc(s)": [1.98], "H1–Al(s)": [2.01], "H2–Sc(s)": [1.98]}, "bader_charge_e": -0.63, "bader_charges_e": {"H1": -0.32, "H2": -0.31}, "work_function_eV": {"the_layer_alone": 4.71, "with_it": 4.57}, "wavenumbers_cm-1": "767i 355 792 845 1322 1369", "to_the_nearest_spectators_Å": ["H1–I(l) 3.16", "H2–I(l) 3.31", "H1–I(l) 3.48"], "structure_Å": "H1 0.00 0.00 1.15; H2 0.38 -0.93 1.16; Sc(s) -1.06 -0.99 -0.20; Al(s) 0.24 1.51 -0.16; I(l) -2.58 -1.40 2.30; I(l) 3.20 0.32 2.35; I(l) -0.01 3.28 2.31"}}, "notes": ["H2* is bound differently on the clean face (H to 1 Sc (×2)), so the two faces' values are of unlike states."], "run_times": ["a search for a fragment's layers with the learned potential PET-MAD (76 atoms): 1,589 s on 16 vCPUs (AMD EPYC).", "anneals by molecular dynamics, and relaxations with a learned potential, and not DFT (71 atoms): 142 s on one shared H100.", "relaxations with a learned potential, and not DFT (71 atoms): 1 s on one shared H100.", "rev-vdW-DF2 relaxation of a slab in our DFT code, 5 runs (71 atoms): 68 to 96 s each on 16 vCPUs (AMD EPYC, Intel Xeon).", "rev-vdW-DF2 single point on a slab in our DFT code, with a search for lower electronic states, 3 runs (71 to 73 atoms): 13 to 219 s each on 16 vCPUs (AMD EPYC).", "a search for a fragment's poses with the learned potential PET-MAD (66 atoms): 168 s on 16 vCPUs (AMD EPYC).", "a search for a step's saddles with the learned potential PET-MAD, 2 runs (66 to 73 atoms): 985 to 1,515 s each on 16 vCPUs (AMD EPYC).", "a search for a fragment's poses among spectators with the learned potential PET-MAD (73 atoms): 346 s on 16 vCPUs (Intel Xeon).", "rev-vdW-DF2 search for a saddle and its ends in our DFT code, with the learned potential PET-MAD choosing the steps (73 atoms): 954 s on 16 vCPUs (Intel Xeon).", "r²SCAN+rVV10 single point on a slab in our DFT code, with a search for lower electronic states, 2 runs (71 to 73 atoms): 102 to 149 s each on 16 vCPUs (AMD EPYC, Intel Xeon).", "optB88-vdW single point on a slab in our DFT code, with a search for lower electronic states, 2 runs (71 to 73 atoms): 23 to 37 s each on 16 vCPUs (AMD EPYC).", "RPBE single point on a slab in our DFT code, with a search for lower electronic states, 2 runs (71 to 73 atoms): 32 to 42 s each on 16 vCPUs (AMD EPYC, Intel Xeon).", "rev-vdW-DF2 force constants of an adsorbate by finite differences in our DFT code (73 atoms): 188 s on 16 vCPUs (Intel Xeon)."]}